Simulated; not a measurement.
{"formula": "K2O2", "space_group": "Cmce", "property": "relaxed structure and ground state", "method": {"name": "PBEsol", "program": "VASP 6.6.1", "in_general": "The crystal is relaxed with density functional theory in VASP, a plane-wave PAW code, using PBEsol, a GGA functional, with spin. DFT starts from a learned potential's guess (PET-MAD or PET-OMat) where that lies near the starting structure, and from the starting structure too where the guess goes far. A few collinear magnetic orders are tried wherever a moment survives, and the relaxation keeps the starting symmetry unless such an order lowers it. All this is at 0 K, for perfectly ordered crystals, without zero-point energy, spin–orbit coupling, a Hubbard U or long-range dispersion forces. VASP gives the energies, forces and stresses, and our own optimiser moves the atoms and the cell, with the stress corrected for the finite cutoff."}, "notes": ["Its formula, as written here, counts as 2 formula units."], "values": {"volume_Å3_per_atom": 18.47, "density_g_per_cm3": 2.48, "formation_energy_eV_per_atom": -1.115, "band_gap_eV": 2.5, "least_direct_gap_eV": 2.58, "magnetic_order": "none"}, "structure": {"cell": {"a": 6.657, "b": 6.909, "c": 6.427}, "sites": [["K", "8e", 0.25, 0.1597, 0.25], ["O", "8f", 0, 0.0872, 0.569]], "relaxed_in": "PBEsol", "starting_structure": "a measured one from the Crystallography Open Database", "before_relaxation": {"space_group": "Cmce", "cell": {"a": 6.736, "b": 7.001, "c": 6.479}, "sites": [["K", "8e", 0.25, 0.16, 0.25], ["O", "8f", 0, 0.088, 0.566]]}}, "measured": ["Measured at an unlisted temperature: a = 6.736 Å, b = 7.001 Å and c = 6.479 Å (Wyckoff, Crystal Structures, volume 1, 1963; COD 9008989). The relaxed volume is 3.2% smaller. In the measured cell, the relaxed fractional coordinates put every atom within 0.02 Å of its measured place."], "notes_on_the_results": {"notes": ["Relaxed K₂O₂ (its formula unit is taken as KO): space group Cmce, 8 atoms in the primitive cell, 18.47 Å³ per atom, 2.48 g/cm³", "Neighbours: K has 6 O (2 at 2.65, 2 at 2.68 and 2 at 2.69 Å). O has 1 O at 1.50 Å and 6 K (2 at 2.65, 2 at 2.68 and 2 at 2.69 Å). The shortest K–K distance is 3.33 Å.", "Formation energy: −1.115 eV per atom, from bcc K (space group Im-3m) and O₂ molecules.", "Magnetism: no moments survive from a start with parallel spins.", "Band gap (PBEsol): 2.50 eV, indirect, from the zone-boundary point k = (0, 1, 0) to a point near k = (0, 0.31, 0). The least direct gap is 2.58 eV, at a point near k = (0, 0.31, 0). Here k is in the reciprocal axes of the conventional cell."]}, "run_times": {"this_calculation": ["VASP, PBEsol single point, 2 runs (8 atoms): 22 s (32 k-points, spin-polarised, light settings) and 22 s (150 k-points) on 16 vCPUs (Intel Xeon).", "The learned potential PET-OMat, finite-difference Hessian to precondition DFT's relaxation (8 atoms): 11 s on 4 vCPUs (AMD EPYC).", "VASP, PBEsol relaxation (8 atoms, 32 k-points, 3 steps): 31 s on 16 vCPUs (AMD EPYC).", "VASP, PBEsol single point with band energies (8 atoms, 72 k-points, bands at 128 k-points): 48 s on 16 vCPUs (Intel Xeon).", "Together these used 34 vCPU-minutes."]}}